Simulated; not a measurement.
{"formula": "LaMg3As3", "space_group": "R-3", "property": "lattice thermal conductivity", "of": {"temperature_K": 300}, "method": {"name": "the phonons' Boltzmann equation with three-phonon, four-phonon and isotope scattering, and wave-like tunnelling between branches, on forces from r²SCAN+rVV10", "program": "The DFT code, phono3py 4.13 and FourPhonon 1.3, with our own scripts for the force constants", "known_error": "In our test of r²SCAN near 300 K on 44 crystals that are bonded in three dimensions, it lay typically 13% above single crystals' measured values and 50% above polycrystals', and one in ten was off by a factor of 2."}, "notes": ["The crystal is taken as perfectly ordered, and any mixing of its elements on one kind of site, as in a solid solution, would usually lower the conductivity, and greatly if their masses differ widely.", "The conductivity is a mean over directions, for the perfect lattice as it is at 0 K, whether or not that survives to this temperature.", "The force constants were fitted to the forces in 100 randomly displaced supercells, with Born charges found by perturbation theory with r²SCAN.", "The strongest bonds set the cubic forces' share, which says little of a loosely held atom.", "The carriers' medians are weighted by the heat that each mode carries, and that of the free path needn't be the product of the other two. These medians follow whichever modes still carry the heat, so more scattering can raise them.", "Branches are counted from the lowest at each wavevector.", "The phonons' mesh has 729 wavevectors, and a listed mode's share of the heat is that of all its equivalent wavevectors together. The modes nearest Γ also stand for the longer waves that the mesh misses, so their shares, and those of the lowest frequencies, depend on the mesh.", "Tunnelling between branches is in the conductivity, and is left out of the shares of the heat and of the medians.", "Wavevectors q are in the reciprocal axes of the conventional cell.", "The remaining notes are on the crystal's structure and ground state.", "The gap in r²SCAN+rVV10 is typically 20 to 30% too narrow, by our tests."], "values": {"conductivity_W_per_m_K": 4.2, "conductivity_by_axis_W_per_m_K": {"a": 4.2, "b": 4.2, "c": 4.2}, "isotopically_pure_conductivity_W_per_m_K": 4.2, "conductivity_in_100_nm_grains_W_per_m_K": 2.4, "conductivity_by_axis_within_one_100_nm_grain_W_per_m_K": {"a": 2.4, "b": 2.4, "c": 2.5}, "frequency_below_which_heat_is_carried_in_100_nm_grains_cm-1": {"50%": 57, "90%": 125}, "percent_of_heat_by_the_lowest_three_branches_in_100_nm_grains": 73, "lattice_thermal_diffusivity_mm2_per_s": 2.8, "isochoric_heat_capacity_MJ_per_m3_K": 1.51, "heat_carriers": {"median_free_path_nm": 59, "median_speed_km_per_s": 2.7, "median_lifetime_ps": 20, "percent_of_heat_capacity_that_carries_half_the_heat": 0.68}, "frequency_below_which_heat_is_carried_cm-1": {"50%": 45, "90%": 93}, "percent_of_heat_by_frequency_cm-1": {"0 to 20": 13, "20 to 40": 33, "40 to 60": 25, "60 to 80": 14, "80 to 100": 7, "100 to 120": 2, "120 to 140": 1, "over 140": 5}, "percent_of_heat_by_branch": {"1": 33, "2": 24, "3": 27, "4": 3, "5": 1, "6": 1, "7 to 42": 10}, "modes_that_carry_the_most_heat": [{"branch": 1, "at": "q = (1/9, 0, 0)", "equivalent_wavevectors": 6, "frequency_cm-1": 15, "speed_km_per_s": 2.7, "lifetime_ps": 270, "percent_of_heat": 8.3}, {"branch": 3, "at": "q = (1/9, 0, 0)", "equivalent_wavevectors": 6, "frequency_cm-1": 28, "speed_km_per_s": 4.9, "lifetime_ps": 50, "percent_of_heat": 5.1}, {"branch": 3, "at": "q = (0, 0, 1/3)", "equivalent_wavevectors": 2, "frequency_cm-1": 24, "speed_km_per_s": 4.6, "lifetime_ps": 95, "percent_of_heat": 2.8}, {"branch": 2, "at": "q = (1/9, 0, 0)", "equivalent_wavevectors": 6, "frequency_cm-1": 19, "speed_km_per_s": 3.3, "lifetime_ps": 50, "percent_of_heat": 2.3}, {"branch": 1, "at": "q = (1/9, 0, 1/3)", "equivalent_wavevectors": 6, "frequency_cm-1": 21, "speed_km_per_s": 2.6, "lifetime_ps": 90, "percent_of_heat": 2.3}, {"branch": 1, "at": "q = (0, 1/9, 1/3)", "equivalent_wavevectors": 6, "frequency_cm-1": 21, "speed_km_per_s": 2.6, "lifetime_ps": 86, "percent_of_heat": 2.2}, {"branch": 2, "at": "q = (1/9, 0, 1/3)", "equivalent_wavevectors": 6, "frequency_cm-1": 23, "speed_km_per_s": 3.1, "lifetime_ps": 55, "percent_of_heat": 1.9}, {"branch": 2, "at": "q = (0, 1/9, 1/3)", "equivalent_wavevectors": 6, "frequency_cm-1": 23, "speed_km_per_s": 3.1, "lifetime_ps": 52, "percent_of_heat": 1.8}], "heat_capacity_weighted_anharmonic_linewidth_percent_of_frequency": 1.1, "cubic_forces_at_classical_thermal_displacements_percent_of_harmonic": 19, "four_phonon_percent_of_heat_carrying_phonons_scattering": 3, "tunnelling_percent_of_conductivity": 3}, "structure": {"cell": {"a": 7.605, "c": 21.424}, "sites": [["La", "6c", 0, 0, 0.1666], ["Mg", "18f", 0.0068, 0.317, 0.6212], ["As", "18f", 0.004, 0.3512, 0.4146]], "relaxed_in": "r²SCAN+rVV10", "starting_structure": "a calculated one from the Alexandria database"}, "ground_state": {"method": "r²SCAN+rVV10", "program": "dft", "energy_above_hull_meV_per_atom": 31, "magnetic_order": "none"}, "notes_on_the_results": {"notes": ["The conductivity would be 3% higher without four-phonon scattering, and unchanged in the relaxation-time approximation.", "Our own correction for the longest sound waves, which phono3py's mesh samples poorly, gives 14% of the conductivity.", "The grains' walls are taken to scatter every phonon. The conductivity in grains includes 0.14 W/(m K) of tunnelling, which was calculated again with the walls' scattering added to the modes' widths. The values by axis within one grain include tunnelling.", "Tunnelling isn't calculated again for the mean values without four-phonon scattering and with one isotope of each element, but is held at 0.14 W/(m K).", "By the fitted force constants, the lowest optical mode at Γ is 90 cm⁻¹, moving the atoms mostly along c, with 91% of its kinetic energy on La; and the lowest mode of the waves that double the cell, at q = (1/2, 0, 1/2), is 58 cm⁻¹, with 44% of its kinetic energy on As, 43% on La and 13% on Mg. A mode can be low because its atoms are heavy, so these shares needn't show which atom is held most loosely.", "A separate calculation of its harmonic spectrum, by frozen waves, found no imaginary mode at its own wavevectors."]}, "run_times": {"this_property": ["Drawing of randomly displaced supercells: 2 s on 4 vCPUs (AMD EPYC).", "r²SCAN+rVV10 single point, 104 runs: from 7 s (42 atoms, 6 k-points) to 54 s (70 atoms, 9 k-points) on 16 vCPUs, summing to 41 min.", "r²SCAN DFPT permittivity and Born charges with their ground state (14 atoms, 50 k-points, further k-points of its own for the field's response): 19 s on 16 vCPUs (AMD EPYC).", "phono3py and FourPhonon, phonon Boltzmann transport with three-phonon scattering and randomly sampled four-phonon processes, after a fit of force constants to given forces (14 atoms, 729 three-phonon q-points): 5.7 min on 16 vCPUs (AMD EPYC).", "Together these used 12 vCPU-hours."]}}